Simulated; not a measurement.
{"formula": "ScNi2Ga", "space_group": "Fm-3m", "property": "relaxed structure and formation energy", "method": {"name": "r²SCAN", "program": "dft", "known_error": "On alloys and other crystals with few anions or none in our tests, it missed measured formation enthalpies by 0.05 eV per atom and volumes by 1.5% on average."}, "notes": ["A learned potential took the relaxation's first steps, and DFT finished it. No distortion of lower symmetry was looked for, except any that an order of spins or orbitals brings, so the crystal may be unstable against one.", "The hull is built from a list of measured and predicted phases of these elements, in the same method. Most of those were relaxed by a learned potential and then loosely by DFT, which in a few left the potential's cell as it was.", "In our tests the cohesive energies of 22 transition metals missed by 0.4 eV per atom on average, and a compound carries its elements' errors in proportion.", "The states at the Fermi level are averaged over about 0.1 eV.", "A real form can lie above another if it is made at high pressure or temperature. DFT can also misrank two forms, as r²SCAN puts rutile above anatase, and hcp Co above bcc."], "values": {"formation_energy_eV_per_atom": -0.561, "energy_above_hull_meV_per_atom": 26, "cohesive_energy_eV_per_atom": 4.6, "band_gap_eV": 0.0, "states_at_fermi_level_per_eV_per_atom": 0.57, "unenhanced_sommerfeld_coefficient_mJ_per_K2_per_mol_of_atoms": 1.35, "density_g_per_cm3": 7.18, "volume_Å3_per_atom": 13.41, "magnetic_order": "none", "dimensions_of_bonding": 3, "is_polar": false, "nearest_neighbours_Å": {"Ni–Ga": 2.59, "Sc–Ni": 2.59}, "neighbours": {"Sc": "8 Ni at 2.59 Å and 6 Ga at 2.99 Å", "Ni": "4 Ga at 2.59 Å, 4 Sc at 2.59 Å and 6 Ni at 2.99 Å", "Ga": "8 Ni at 2.59 Å and 6 Sc at 2.99 Å"}, "lowest_mixture_of_other_formulas": [{"formula": "Sc6Ni16Ga7", "space_group": "Fm-3m", "share_of_atoms": 0.558, "formation_energy_eV_per_atom": -0.554, "structure_is_by_analogy": true}, {"formula": "ScNiGa", "space_group": "Pnma", "share_of_atoms": 0.231, "formation_energy_eV_per_atom": -0.68, "structure_is_by_analogy": true}, {"formula": "Sc3Ni6Ga2", "space_group": "Im-3m", "share_of_atoms": 0.211, "formation_energy_eV_per_atom": -0.573, "structure_is_by_analogy": true}], "energy_above_that_mixture_meV_per_atom": 26}, "measured": ["Measured at an unlisted temperature: a = 6.025 Å (Dwight and Kimball, Journal of the Less-Common Metals 127, 179, 1987; COD 1523490). The relaxed volume is 1.9% smaller.", "Measured: volume 13.67 Å³/atom (diffraction)."], "structure": {"cell": {"a": 5.987}, "sites": [["Sc", "4a", 0, 0, 0], ["Ni", "8c", 0.25, 0.25, 0.25], ["Ga", "4b", 0.5, 0.5, 0.5]], "relaxed_in": "r²SCAN", "before_relaxation": {"source": "a measured one from the Crystallography Open Database", "space_group": "Fm-3m", "cell": {"a": 6.025}, "sites": [["Sc", "4a", 0, 0, 0], ["Ni", "8c", 0.25, 0.25, 0.25], ["Ga", "4b", 0.5, 0.5, 0.5]]}}, "notes_on_the_results": {"notes": ["The formation energy is relative to hcp Sc (ferromagnetic in r²SCAN, unlike the real metal; the moments lower it by about 40 meV per atom), ferromagnetic fcc Ni and α-Ga.", "Another structure of this formula, one from OQMD in space group P6_3/mmc, lies 7 meV per atom below the crystal. That structure has a formation energy of −0.568 eV per atom and 14.3 Å³ per atom, and is listed with 8 atoms in its primitive cell. On its own mesh of k-points, that structure's gap is zero in r²SCAN.", "The relaxed crystal is itself among the listed phases, one from the Materials Project, and the Materials Project or the COD lists a sample in its space group.", "No lower state came from starting with parallel or opposed spins."]}, "run_times": {"relaxation_and_ground_state": ["r²SCAN single point, 16 runs: from 2 s (4 atoms, 9×9×9 k-mesh, light settings) to 80 s (8 atoms, 432 k-points, spin-polarised, light settings) on 4 vCPUs, summing to 6.0 min.", "r²SCAN relaxation, 2 runs (4 atoms): 12 s (9×9×9 k-mesh, 4 steps) and 13 s (16×16×16 k-mesh, 3 steps) on 4 vCPUs.", "r²SCAN single point with band energies (4 atoms, 9×9×9 k-mesh, bands at 145 k-points): 7 s on 4 vCPUs (AMD EPYC).", "Together these used 26 vCPU-minutes."]}}